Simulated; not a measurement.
{"formula": "YNiZn", "space_group": "P-62m", "property": "orbital make-up of the electronic states", "method": {"name": "r²SCAN, with Löwdin's projections of the states", "program": "our DFT code", "known_error": "In our tests on 61 crystals, our DFT code and VASP agreed within 0.05 eV on a centre and 1 point on a share nine times in ten, but another choice of orbitals often changes a share by 10 to 60% of itself, and typically moves a centre by 0.1 eV, or by 0.3 for an early metal's d and 0.7 for a metal's p."}, "notes": ["Our DFT code projects the states on free atoms' orbitals, made orthogonal by Löwdin's method, and our own script averages over energy, so counts and shares are approximate.", "A shell's centre is the mean energy of the middle 80% of its filled states, over all its element's atoms, and its marks are the means around their 10% and 90% points. Its count includes its share of the bonds, so a formally empty shell has one too.", "In our tests against measurement (in arXiv:1505.05245 and arXiv:2007.11150), r²SCAN put the d states of Zn and Cd 1.6 to 3.2 eV too high.", "Energies are from the Fermi level, and states are counted down to −12 eV, or −17 for Y 4d and Zn 3d. A shell may have gaps between its marks, so its centre is a mean and needn't be a level. Weight in a distant band can pull a mark far out, and the centre too.", "Densities of states are of both spins, and are converged to about 5%, except beside narrow peaks and in dips. Those at the Fermi level are averaged over about 0.1 eV, so beside a steep edge they take in its tail.", "The rest of the states lies in shells that aren't named, such as most elements' outer s, or in no orbital, as between the atoms. Most metals' empty p shells aren't projected on, so their neighbours' counts and shares take in part of that weight.", "The d shell of Y is wide enough to take in part of the neighbours' states, so its weight in the filled states and at the Fermi level can be too high."], "caution": "The crystal's structure or ground state is in some doubt; see the notes after the results.", "structure": {"cell": {"a": 6.995, "c": 3.742}, "sites": [["Y", "3f", 0.4101, 0, 0], ["Ni", "1a", 0, 0, 0], ["Ni", "2d", "1/3", "2/3", 0.5], ["Zn", "3g", 0.7603, 0, 0.5]], "relaxed_in": "r²SCAN", "starting_structure": "a guess, made by putting other elements into another crystal's structure, and relaxing or resizing it with learned potentials"}, "values": {"filled_shells": {"Y 4d": {"electrons_per_atom": 2.4, "centre_eV": -2.2, "lower_mark_eV": -5.0, "upper_mark_eV": -0.3}, "Ni 3d": {"electrons_per_atom": 9.0, "centre_eV": -1.8, "lower_mark_eV": -2.6, "upper_mark_eV": -1.2}, "Zn 3d": {"electrons_per_atom": 9.9, "centre_eV": -7.21, "lower_mark_eV": -7.4, "upper_mark_eV": -7.0}}, "states_at_the_fermi_level_per_eV_per_atom": 0.75, "mean_states_per_eV_per_atom_in_ranges_from_the_fermi_level": {"−1.5 to 0 eV": 0.72, "−0.3 to 0 eV": 0.7, "0 to 0.3 eV": 0.67, "0 to 1.5 eV": 0.6}, "shares_at_the_fermi_level_percent": {"Y 4d": 45, "Ni 3d": 20, "the rest": 34}, "states_at_the_fermi_level_per_eV_per_atom_of_its_element": {"Y 4d": 1.02, "Ni 3d": 0.45, "Zn 3d": 0.01}}, "ground_state": {"method": "r²SCAN", "program": "our DFT code", "energy_above_hull_meV_per_atom": 12, "magnetic_order": "none"}, "notes_on_the_results": {"notes": ["Within 1.5 eV of the Fermi level the density of states, per eV and atom and averaged over about 0.1 eV, is highest (2.83) at the lower end of that range. Within 1.5 eV of the Fermi level it is lowest (0.35) at −0.75 eV.", "The remaining notes are on the crystal's structure and ground state.", "The crystal lies 12 meV per atom above another structure of this formula, one built by analogy with a form of YPdZn, in space group Pnma."]}, "run_times": {"this_property": ["Our DFT code, r²SCAN single point with density of states (9 atoms, 360 k-points, 2,178-point k-mesh for the density of states): 45 s on 16 vCPUs (Intel Xeon)."]}}